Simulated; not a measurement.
{"formula": "Cd3TeO6", "space_group": "P2_1/c", "property": "electric field gradients and quadrupole couplings", "method": {"name": "r²SCAN", "program": "dft", "known_error": "In our tests on 74 crystals, 83 quadrupole couplings of various elements lay typically 10% from the measured ones, and within 25% four times in five, though small ones can be far off."}, "notes": ["The gradients are for atoms at rest. Vzz is the tensor's principal value of largest size. A coupling is the size of eQVzz/h, for the isotope's tabulated quadrupole moment Q (Stone, IAEA, INDC(NDS)-0833, 2021). A site's number counts its element's sites in the structure's order.", "Spin–orbit coupling is left out, which can move the gradients at and beside Te. In our tests it moved some heavy elements' by next to nothing, and Bi's in Bi₂Se₃ by over half.", "The remaining notes are on the crystal's structure and ground state.", "A real form can lie above another if it is made at high pressure or temperature. DFT can also misrank two forms, as r²SCAN puts rutile above anatase, and hcp Co above bcc.", "The gap of an oxide of Zn, Cd, In or tetravalent Sn in r²SCAN is often half the real one."], "caution": "Some of these results are doubtful; see the notes after them.", "values": {"sites": {"Cd1": {"Vzz_1e21_V_per_m2": 6.91, "asymmetry": 0.94}, "Cd2": {"Vzz_1e21_V_per_m2": -7.89, "asymmetry": 0.5}, "Te": {"Vzz_1e21_V_per_m2": 1.31, "asymmetry": 0.82}, "O1": {"Vzz_1e21_V_per_m2": 11.0, "asymmetry": 0.29, "Vzz_axis": "towards a neighbouring Te", "isotope": "17O", "quadrupole_coupling_size_MHz": 6.81, "highest_NQR_line_MHz": 2.01}, "O2": {"Vzz_1e21_V_per_m2": 11.0, "asymmetry": 0.31, "Vzz_axis": "towards a neighbouring Te", "isotope": "17O", "quadrupole_coupling_size_MHz": 6.81, "highest_NQR_line_MHz": 2.01}, "O3": {"Vzz_1e21_V_per_m2": 9.72, "asymmetry": 0.44, "Vzz_axis": "towards a neighbouring Te", "isotope": "17O", "quadrupole_coupling_size_MHz": 6.01, "highest_NQR_line_MHz": 1.74}}}, "structure": {"cell": {"a": 5.506, "b": 5.66, "c": 9.757, "beta": 124.36}, "sites": [["Cd", "2a", 0, 0, 0], ["Cd", "4e", 0.2288, 0.0471, 0.7418], ["Te", "2d", 0.5, 0, 0.5], ["O", "4e", 0.1607, 0.1767, 0.4495], ["O", "4e", 0.2529, 0.7211, 0.419], ["O", "4e", 0.3981, 0.0728, 0.278]], "relaxed_in": "r²SCAN", "starting_structure": "a calculated one from the Materials Project"}, "ground_state": {"method": "r²SCAN", "program": "dft", "energy_above_hull_meV_per_atom": 10, "magnetic_order": "none"}, "notes_on_the_results": {"notes": ["By Löwdin's projections, O1's p orbital along the axis of Vzz holds 1.54 electrons, and the two across it 1.84 each on average; O2's p orbital along the axis of Vzz holds 1.54 electrons, and the two across it 1.84 each on average; O3's p orbital along the axis of Vzz holds 1.55 electrons, and the two across it 1.83 each on average. These counts move charge from anions to cations, so they compare only between sites with like neighbours, and to about 0.03 electron. In our tests such counts followed large changes of a gradient, but not always those of about 10%.", "Where the asymmetry is near 1, Vzz's sign and axis say little.", "The remaining notes are on the crystal's structure and ground state.", "The crystal lies 10 meV per atom above another structure of this formula, one from OQMD in space group R-3."]}, "run_times": {"this_property": ["r²SCAN single point with electric field gradients (20 atoms, 150 k-points): 10 s on 16 vCPUs (AMD EPYC).", "r²SCAN single point (20 atoms, 150 k-points): 19 s on 16 vCPUs (AMD EPYC).", "Together these used 7.7 vCPU-minutes."]}}